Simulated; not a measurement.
{"formula": "AgHg2InS4", "space_group": "I-42m", "property": "lattice thermal conductivity", "of": {"temperature_K": 600}, "method": {"name": "the phonons' Boltzmann equation with three-phonon, four-phonon and isotope scattering, and wave-like tunnelling between branches, on forces from r²SCAN+rVV10", "program": "The DFT code, phono3py 4.13 and FourPhonon 1.3, with our own scripts for the force constants", "known_error": "In our tests near 300 K, some in PBEsol, crystals that were too anharmonic for this method or had imaginary modes came out at 0.3 to 4 times the measured value."}, "notes": ["The crystal is taken as perfectly ordered, and any mixing of its elements on one kind of site, as in a solid solution, would usually lower the conductivity, and greatly if their masses differ widely.", "Wavevectors q are in the reciprocal axes of the conventional cell.", "The values leave out spin–orbit coupling.", "The remaining notes are on the crystal's structure and ground state.", "r²SCAN+rVV10 puts Cu's and Ag's filled d levels too high, so such a compound's gap is typically 0.6 to 1.1 eV too narrow, and can close."], "caution": "Some of these results are doubtful; see the notes after them.", "values": {"conductivity_W_per_m_K": null}, "structure": {"cell": {"a": 5.88, "c": 11.528}, "sites": [["Ag", "2a", 0, 0, 0], ["Hg", "4d", 0, 0.5, 0.25], ["In", "2b", 0, 0, 0.5], ["S", "8i", 0.2457, 0.2457, 0.379]], "relaxed_in": "r²SCAN+rVV10", "starting_structure": "a calculated one from the Alexandria database"}, "ground_state": {"method": "r²SCAN+rVV10", "program": "dft", "energy_above_hull_meV_per_atom": 23, "magnetic_order": "none"}, "notes_on_the_results": {"notes": ["The conductivity isn't settled, since in displacements as large as thermal motion's at 600 K the cubic forces are 36.6% of the harmonic ones, and we trust force constants of the lattice at rest only up to 30%. The fitted force constants give no imaginary phonon.", "Its phonons' widths are on average 27.7% of their frequencies, counting none as over 100%, where we trust this perturbation theory only up to 8%. Without four-phonon scattering, whose calculated rates are unsure once they are so high, the mean width would be 9.3%. The solution itself came to 0.30 W/(m K), as a mean over directions. That and the figures below may be far off, and count as no values. In our tests, crystals that were too anharmonic mostly came out at 0.4 to 0.9 times their measured conductivities, but CuI at 4 times. The force constants were fitted to the forces in 140 randomly displaced supercells, without the long-range forces of Born charges, for which the crystal's gap in r²SCAN+rVV10 is too narrow.", "By direction, the solution came to 0.30 W/(m K) in the plane of a and b, and 0.28 along c.", "The heat capacity is 1.63 MJ/(m³ K). In displacements as large as classical thermal motion's, the cubic forces are 37% of the harmonic ones. The strongest bonds set that figure, which says little of a loosely held atom. Over all the modes, most of which carry little heat, the phonons' widths are on average 27.7% of their frequencies, and would be 9.3% without four-phonon scattering. Four-phonon collisions make 58% of the scattering of those that carry the heat.", "Half of the heat is carried by phonons below 46 cm⁻¹, and nine tenths below 209, in a spectrum that reaches 329 and whose widest gap runs from 118 to 193. Half is carried by free paths of over 1.1 nm, in modes that hold 1.4% of the heat capacity. Half is carried by phonons that are faster than 1.3 km/s, and half by those that live longer than 0.61 ps. These medians follow whichever modes still carry the heat, so more scattering can raise them.", "By frequency, in steps of 25 cm⁻¹ from zero, the shares of the heat are 35, 17, 20, 9, 8, 0, 0, 0, 2 and 3%, with 5% above 250. By branch, counted from the lowest at each wavevector, the first 6 carry 20, 13, 3, 1, 2 and 9%, and the other 18 together 52%.", "These are the 8 modes with the largest shares of the heat on this mesh of 1,210 wavevectors, each with its number of equivalent wavevectors, its frequency, speed and lifetime, and their joint share: branch 1 at q = (1/11, 0, 0), ×4, 9 cm⁻¹, 1.6 km/s, 10 ps, 3.9%; branch 1 at q = (1/11, 0, 1/5), ×8, 7 cm⁻¹, 0.93 km/s, 13 ps, 3.1%; branch 6 at q = (1/11, 0, 1/5), ×8, 28 cm⁻¹, 2.9 km/s, 1.2 ps, 2.7%; branch 2 at q = (1/11, 0, 0), ×4, 9 cm⁻¹, 1.6 km/s, 7.3 ps, 2.6%; branch 1 at q = (1/11, 1/11, 1/5), ×8, 11 cm⁻¹, 1.1 km/s, 7.5 ps, 2.0%; branch 2 at q = (1/11, 1/11, 0), ×4, 13 cm⁻¹, 1.7 km/s, 5.2 ps, 1.9%; branch 1 at q = (0, 0, 1/5), ×2, 10 cm⁻¹, 1.5 km/s, 9.4 ps, 1.8%; branch 2 at q = (0, 0, 1/5), ×2, 10 cm⁻¹, 1.5 km/s, 9.4 ps, 1.8%. The modes nearest Γ also stand for the longer waves that the mesh misses, so their shares, and those of the lowest frequencies, depend on the mesh. The four-phonon rates are sampled at random, so the lifetime and share of a mode that is scattered mostly that way can be far off.", "It would be 76% higher without four-phonon scattering, the same with one isotope of each element, and the same by relaxation times, which treat every collision as resisting the flow. Tunnelling between modes gives 73% of it, or 0.22 W/(m K), which is left out of the shares of the heat above. Our own correction for the longest sound waves, which phono3py's mesh samples poorly, gives 3% of the conductivity. In grains of 100 nm, whose walls scatter every phonon, it is 0.29 W/(m K), or 97% as much. Of the heat in those grains, tunnelling aside, half is carried below 49 cm⁻¹ and nine tenths below 213, and the lowest three branches carry 34%. With the bulk crystal's tunnelling, the conductivity within such a grain is 0.30 W/(m K) along a, 0.30 along b and 0.28 along c. Tunnelling isn't calculated again for the mean values without four-phonon scattering, with one isotope of each element and in grains, but is held at 0.22 W/(m K).", "By the fitted force constants, the lowest optical mode at Γ is 21 cm⁻¹, moving the atoms mostly perpendicular to c, with 42% of its kinetic energy on Ag, 41% on Hg and 11% on S; and the lowest mode of the waves that double the cell, at q = (1/2, 1/2, 0), is 16 cm⁻¹, moving the atoms mostly perpendicular to c, with 92% of its kinetic energy on Hg. Under 40 cm⁻¹ the fit can be off by tens of cm⁻¹, and can hide a weak instability.", "At 600 K its phonons are strongly damped. Heat then also shifts their frequencies, which is left out, and can change the value by a third or more.", "A separate calculation of its harmonic spectrum, by frozen waves, found no imaginary mode at its own wavevectors."]}, "run_times": {"this_property": ["Drawing of randomly displaced supercells: 1 s on 4 vCPUs (AMD EPYC).", "r²SCAN+rVV10 single point, 144 runs: from 11 s (24 atoms, 32 k-points) to 65 s (40 atoms, 24 k-points) on 16 vCPUs, summing to 58 min.", "phono3py and FourPhonon, phonon Boltzmann transport with three-phonon scattering and randomly sampled four-phonon processes, after a fit of force constants to given forces (8 atoms, 1,210 three-phonon q-points): 3.4 min on 16 vCPUs (AMD EPYC).", "Together these used 16 vCPU-hours."]}}